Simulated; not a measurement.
{"material": "P6/mmm SrAg₅(11-21) on Im-3m Nb(110)", "family": "joints between two conductors", "design": {"substrate": "Nb", "film": "SrAg5", "fit": 1}, "method": "One abrupt interface between two stoichiometric slabs in vacuum, at 0 K, with the film strained to the substrate. Indices are on the axes of each space group's standard setting. Each crystal was relaxed beforehand in r²SCAN+rVV10 in VASP. The learned potential PET-MAD ranked its faces and endings, and with D3 chose the arrangement, and but for magnetic metals and some other magnets set the film's thinning and inner displacements and each slab's far face, which DFT holds as they are. r²SCAN+rVV10 in our DFT code (PAW, 480 eV, dipole correction) relaxed up to 6 Å on each side of the interface, and the same atoms of each slab alone, for up to three pairs of endings. The values are those of the pair with the highest work of separation less the cost of its two cuts, which is the potential's less what the bare slabs gain in DFT.", "check_against_measurements": {"summary": "The works were compared with published values for 30 pairs. The 6 pairs of solid elements, whose values rest on estimated surface energies, were 0.27 J/m² off (root mean square), but the 24 of a metal on a carbide, nitride or boride, mostly measured as liquid drops and then raised by 28% (the median by which the solid metals' calculated surface energies exceed their liquids' measured surface tensions), were 1.3 J/m² too high on average, and their differences hardly beat predicting none (1.15 against 1.26 J/m²). The work functions of 41 faces, nearly all of elements, were 0.31 eV off, and 0.11 eV too low on average. Works between other compounds, and the distance, are unchecked. About a fifth of the library was added after this comparison: most of its magnets, ordered alloys and semimetals, every crystal of over 24 atoms, and those with Pr, Nd or a noble gas.", "properties": {"work of separation": {"bar": "missed, with an error in a change of 1.18 J/m², against a bar of 0.45 and 1.44 for predicting no change", "least_change_taken_as_resolved": "1.45 J/m²"}, "contact potential": {"bar": "missed, with an error in a change of 0.41 eV, against a bar of 0.30 and 0.82 for predicting no change", "least_change_taken_as_resolved": "0.45 eV"}}}, "warnings": ["Nothing tests how far the two crystals would react in time, or whether this interface could be grown. Other faces, endings or oxygen contents can give very different values."], "caution": "Some of these results are doubtful; see the notes after them.", "substrate": {"formula": "Nb", "space_group": "Im-3m", "lattice_lengths_A": [3.294, 3.294, 3.294], "face": "(110)", "cells_in_the_ending": 1, "outer_planes_before_relaxing": "Nb, Nb at 2.3 Å", "bare_work_function_eV": 4.68}, "film": {"formula": "SrAg5", "space_group": "P6/mmm", "lattice_lengths_A": [5.697, 5.697, 4.548], "face": "(11-21)", "cells_in_the_ending": 1, "outer_planes_before_relaxing": "Ag, SrAg₄ at 1.2 Å, Ag at 2.4 Å", "on_the_relaxed_bare_face": "each element's outermost atom lies at a depth of 0.0 Å for Ag and 0.9 Å for Sr", "note": "The lattice lengths are the unstrained crystal's, and the bare levels the strained film's.", "bare_work_function_eV": 3.72}, "fit": "2 cells of SrAg₅(11-21) on 14 of Nb(110), with [2-1-1-3] along [3-31], in 107.4 Å² and 130 atoms; the film is strained by +3.0% and −1.5% in the plane and −0.4% along its normal", "values": {"work_of_separation_J_per_m2": 2.52, "shortest_distance_across_A": 2.72, "contact_potential_eV": -0.97}, "standard_errors": {"work_of_separation_J_per_m2": 0.01, "contact_potential_eV": 0.06, "shortest_distance_across_A": 0.04}, "definitions": {"work_of_separation_J_per_m2": "The energy to part the interface into two relaxed slabs, with the film still strained.", "shortest_distance_across_A": "The shortest distance between an atom of the substrate and one of the film.", "contact_potential_eV": "The film's work function less the substrate's, on the bare faces that join.", "standard_errors": "Rough allowances for tied endings, a field in a slab, charge in r²SCAN's bands or a semimetal's gap on the k-mesh. They aren't statistical, and leave out the method's own error."}, "search": ["the learned potential PET-MAD, with D3's dispersion, relaxed 32 placings of 2 pairs of endings, and has a work of separation of 2.53 J/m² for this one", "SrAg₅ ends, before relaxing and in one cell of its face, in Ag, SrAg₄ at 1.2 Å, Ag at 2.4 Å"], "other_endings": ["in the same DFT with SrAg₅ ending in SrAg₄, Ag at 1.2 Å, SrAg₄ at 2.4 Å, which ranks 0.02 J/m² behind: contact potential −1.08 eV and work of separation 2.50 J/m², with a bare work function of 3.61 eV for SrAg₅ and Ag–Nb nearest across (its joined cell's furthest atom, of Ag, moved 1.14 Å)", "another pair of endings ties with the first, in this ranking or in the potential's alone, so its values could have come first"], "bonding": "shortest distance across 2.72 Å (Ag–Nb, the film's atom first); contacts within 1.17 times their covalent radii and 0.7 Å of both atoms' shortest: Ag–Nb 35.4 per nm² at 2.72–3.58 Å, Sr–Nb 3.7 per nm² at 3.34–3.50 Å", "structure": {"cell_A": [[-4.755, 5.379, 0.0], [-10.461, -10.759, 0.0], [0.0, 0.0, 34.56]], "symbols": "Nb Nb Nb Nb Nb Nb Nb Nb Nb Nb Nb Nb Nb Nb Nb Nb Nb Nb Nb Nb Nb Nb Nb Nb Nb Nb Nb Nb Nb Nb Nb Nb Nb Nb Nb Nb Nb Nb Nb Nb Nb Nb Nb Nb Nb Nb Nb Nb Nb Nb Nb Nb Nb Nb Nb Nb Nb Nb Nb Nb Nb Nb Nb Nb Nb Nb Nb Nb Nb Nb Sr Ag Ag Ag Ag Ag Sr Ag Ag Ag Ag Ag Sr Ag Ag Ag Ag Ag Sr Ag Ag Ag Ag Ag Sr Ag Ag Ag Ag Ag Sr Ag Ag Ag Ag Ag Sr Ag Ag Ag Ag Ag Sr Ag Ag Ag Ag Ag Sr Ag Ag Ag Ag Ag Sr Ag Ag Ag Ag Ag", "substrate_atoms": 70, "positions_from_the_learned_potential_A": [[-11.41, -8.07, 6.64], [-10.46, -6.73, 8.87], [-11.41, -8.07, 11.21], [-10.45, -6.72, 13.53], [-11.41, -8.08, 15.78], [-12.37, -5.38, 6.64], [-11.41, -4.04, 8.87], [-12.36, -5.38, 11.21], [-11.41, -4.01, 13.52], [-12.26, -5.29, 15.82], [-8.56, -8.07, 6.64], [-7.61, -6.73, 8.87], [-8.56, -8.07, 11.21], [-7.6, -6.72, 13.51], [-8.52, -8.03, 15.83], [-9.51, -5.38, 6.64], [-8.56, -4.04, 8.87], [-9.51, -5.38, 11.21], [-8.54, -4.01, 13.5], [-9.43, -5.33, 15.69], [-10.46, -2.69, 6.64], [-9.51, -1.35, 8.87], [-10.46, -2.69, 11.21], [-9.5, -1.32, 13.55], [-10.47, -2.64, 15.75], [-6.66, -5.38, 6.64], [-5.71, -4.04, 8.87], [-6.66, -5.38, 11.21], [-5.7, -4.03, 13.55], [-6.66, -5.35, 15.81], [-7.61, -2.69, 6.64], [-6.66, -1.35, 8.87], [-7.61, -2.69, 11.21], [-6.66, -1.33, 13.6], [-7.66, -2.69, 15.84], [-8.56, -0.0, 6.64], [-7.61, 1.34, 8.87], [-8.56, -0.0, 11.21], [-7.62, 1.34, 13.59], [-8.62, -0.05, 16.0], [-4.76, -2.69, 6.64], [-3.81, -1.35, 8.87], [-4.75, -2.69, 11.21], [-3.79, -1.35, 13.58], [-4.81, -2.75, 15.81], [-5.71, -0.0, 6.64], [-4.76, 1.34, 8.87], [-5.71, -0.0, 11.21], [-4.76, 1.34, 13.56], [-5.72, 0.01, 15.86], [-6.66, 2.69, 6.64], [-5.71, 4.03, 8.87], [-6.66, 2.69, 11.21], [-5.69, 4.04, 13.59], [-6.68, 2.65, 15.82], [-2.86, -0.0, 6.64], [-1.9, 1.34, 8.87], [-2.85, -0.0, 11.21], [-1.88, 1.33, 13.58], [-2.78, 0.04, 15.86], [-3.81, 2.69, 6.64], [-13.32, -6.73, 8.87], [-3.8, 2.69, 11.21], [-13.31, -6.72, 13.59], [-3.82, 2.7, 15.79], [-4.76, 5.38, 6.64], [-9.51, -9.42, 8.87], [0.0, 0.0, 11.21], [-9.5, -9.42, 13.58], [-15.1, -5.33, 15.98], [-4.61, -3.33, 27.79], [-5.92, 1.88, 27.92], [-2.81, 1.89, 27.89], [-6.93, -0.72, 27.85], [-2.12, -0.75, 27.87], [-4.32, 3.9, 26.75], [-4.47, 0.45, 25.5], [-1.13, 0.43, 25.52], [-7.83, 0.42, 25.48], [-6.85, 3.11, 25.55], [-7.09, -2.26, 25.54], [-4.63, -2.97, 24.34], [-4.31, 4.35, 23.15], [-6.21, -1.03, 23.15], [-2.88, -1.03, 23.14], [-1.93, 1.66, 23.15], [-6.92, 1.66, 23.15], [-4.47, 1.0, 22.03], [-4.66, -2.73, 20.92], [-6.25, 2.95, 20.78], [-12.97, -7.8, 20.77], [-7.0, 0.21, 20.74], [-2.1, 0.2, 20.72], [-14.73, -5.72, 19.99], [-4.46, 1.4, 18.84], [-11.68, -9.3, 18.36], [-7.67, 1.44, 18.3], [-6.03, 4.05, 18.18], [-6.87, -1.26, 18.3], [-4.02, -1.44, 18.09], [-9.84, -8.71, 27.79], [-11.15, -3.5, 27.92], [-8.05, -3.49, 27.89], [-12.16, -6.09, 27.85], [-7.35, -6.13, 27.87], [-9.55, -1.48, 26.75], [-9.7, -4.93, 25.5], [-6.37, -4.95, 25.52], [-13.06, -4.96, 25.48], [-12.08, -2.27, 25.55], [-12.32, -7.64, 25.54], [-9.86, -8.35, 24.34], [-9.54, -1.03, 23.15], [-11.44, -6.41, 23.15], [-8.11, -6.41, 23.14], [-7.16, -3.72, 23.15], [-12.15, -3.72, 23.15], [-9.66, -4.41, 21.96], [-9.8, -7.98, 20.95], [-11.35, -2.43, 20.77], [-7.81, -2.42, 20.78], [-12.05, -5.18, 20.62], [-7.14, -5.13, 20.66], [-9.46, -0.65, 19.31], [-9.55, -3.9, 18.71], [-6.1, -3.92, 18.23], [-13.21, -3.96, 18.34], [-7.35, -6.7, 18.25], [-13.02, -6.78, 18.13], [-10.22, -6.86, 18.03]], "relaxed_positions_A": [[-11.41, -8.07, 6.64], [-10.46, -6.73, 8.87], [-11.41, -8.07, 11.21], [-10.45, -6.74, 13.49], [-11.44, -8.09, 15.76], [-12.37, -5.38, 6.64], [-11.41, -4.04, 8.87], [-12.36, -5.38, 11.21], [-11.41, -4.04, 13.47], [-12.25, -5.3, 15.82], [-8.56, -8.07, 6.64], [-7.61, -6.73, 8.87], [-8.56, -8.07, 11.21], [-7.58, -6.73, 13.47], [-8.49, -8.05, 15.82], [-9.51, -5.38, 6.64], [-8.56, -4.04, 8.87], [-9.51, -5.38, 11.21], [-8.55, -4.01, 13.46], [-9.43, -5.36, 15.68], [-10.46, -2.69, 6.64], [-9.51, -1.35, 8.87], [-10.46, -2.69, 11.21], [-9.49, -1.33, 13.5], [-10.46, -2.67, 15.71], [-6.66, -5.38, 6.64], [-5.71, -4.04, 8.87], [-6.66, -5.38, 11.21], [-5.69, -4.03, 13.51], [-6.68, -5.36, 15.78], [-7.61, -2.69, 6.64], [-6.66, -1.35, 8.87], [-7.61, -2.69, 11.21], [-6.67, -1.32, 13.56], [-7.66, -2.72, 15.83], [-8.56, -0.0, 6.64], [-7.61, 1.34, 8.87], [-8.56, 0.0, 11.21], [-7.62, 1.34, 13.55], [-8.62, -0.05, 15.95], [-4.76, -2.69, 6.64], [-3.81, -1.35, 8.87], [-4.75, -2.69, 11.21], [-3.82, -1.34, 13.56], [-4.84, -2.75, 15.81], [-5.71, -0.0, 6.64], [-4.76, 1.34, 8.87], [-5.71, 0.0, 11.21], [-4.77, 1.35, 13.54], [-5.74, 0.04, 15.87], [-6.66, 2.69, 6.64], [-5.71, 4.03, 8.87], [-6.66, 2.69, 11.21], [-5.71, 4.04, 13.55], [-6.7, 2.64, 15.81], [-2.86, -0.0, 6.64], [-1.9, 1.34, 8.87], [-2.85, 0.0, 11.21], [-1.9, 1.33, 13.53], [-2.79, 0.05, 15.83], [-3.81, 2.69, 6.64], [-13.32, -6.73, 8.87], [-3.8, 2.69, 11.21], [-13.32, -6.73, 13.55], [-3.87, 2.7, 15.8], [-4.76, 5.38, 6.64], [-9.51, -9.42, 8.87], [0.0, 0.0, 11.21], [-9.5, -9.43, 13.53], [-15.09, -5.36, 15.95], [-4.59, -3.29, 27.81], [-5.91, 1.91, 27.94], [-2.8, 1.93, 27.91], [-6.92, -0.68, 27.87], [-2.1, -0.72, 27.89], [-4.31, 3.94, 26.77], [-4.45, 0.48, 25.53], [-1.12, 0.47, 25.54], [-7.81, 0.46, 25.5], [-6.83, 3.15, 25.57], [-7.07, -2.22, 25.56], [-4.61, -2.93, 24.36], [-4.29, 4.38, 23.17], [-6.2, -0.99, 23.17], [-2.86, -0.99, 23.17], [-1.92, 1.7, 23.17], [-6.91, 1.7, 23.17], [-4.46, 1.05, 22.07], [-4.65, -2.72, 20.91], [-6.24, 2.98, 20.8], [-12.97, -7.76, 20.79], [-6.99, 0.23, 20.75], [-2.08, 0.25, 20.75], [-14.73, -5.74, 19.97], [-4.47, 1.37, 18.85], [-11.68, -9.32, 18.34], [-7.67, 1.4, 18.26], [-6.03, 4.05, 18.16], [-6.86, -1.29, 18.27], [-4.01, -1.47, 18.06], [-9.82, -8.67, 27.81], [-11.14, -3.46, 27.94], [-8.03, -3.45, 27.91], [-12.15, -6.06, 27.87], [-7.33, -6.1, 27.89], [-9.54, -1.44, 26.77], [-9.68, -4.9, 25.53], [-6.35, -4.91, 25.54], [-13.04, -4.92, 25.5], [-12.06, -2.23, 25.57], [-12.3, -7.6, 25.56], [-9.84, -8.31, 24.36], [-9.52, -0.99, 23.17], [-11.43, -6.37, 23.17], [-8.09, -6.37, 23.17], [-7.15, -3.68, 23.17], [-12.14, -3.68, 23.17], [-9.64, -4.36, 22.01], [-9.79, -7.98, 20.95], [-11.32, -2.41, 20.79], [-7.82, -2.4, 20.79], [-12.08, -5.14, 20.67], [-7.13, -5.11, 20.68], [-9.45, -0.65, 19.32], [-9.57, -3.94, 18.7], [-6.11, -3.96, 18.2], [-13.22, -3.99, 18.32], [-7.33, -6.72, 18.24], [-13.0, -6.8, 18.11], [-10.19, -6.94, 18.0]], "largest_force_eV_per_A": 0.03}, "notes_on_the_results": {"warnings": ["The joined cell has rearranged, moving an atom of Ag in SrAg₅ by 1.2 Å, and another search could end elsewhere."]}, "run_times": ["structure search with the learned potential PET-MAD and D3 (130 atoms): 197 s on 16 vCPUs (AMD EPYC).", "r²SCAN+rVV10 relaxation of a slab in our DFT code, 5 runs (60 to 130 atoms): 44 to 449 s each on 16 vCPUs (AMD EPYC).", "r²SCAN+rVV10 single point of a slab in our DFT code, 5 runs (60 to 130 atoms): 22 to 407 s each on 16 vCPUs (AMD EPYC, Intel Xeon)."]}